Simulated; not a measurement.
{"formula": "Ag3GaAl2", "space_group": "P2_1/m", "property": "plasma frequency and Fermi velocity", "method": {"name": "r²SCAN", "program": "The DFT code and BoltzTraP2 26.3.1", "known_error": "In our tests on 28 metals, its plasma frequencies missed the measured ones by 13% in the median and were mostly too high, most of all in the magnets Fe and FeSn, at 1.7 and 2.6 times the measured."}, "notes": ["BoltzTraP2 interpolated the bands from 16517 irreducible k-points. The sums over the Fermi surface are at 300 K, without spin–orbit coupling. The plasma frequency is Drude's, unscreened. All electrons are taken to have one mean free path λ, which isn't calculated. Correlations that make electrons heavier are left out."], "structure": {"cell": {"a": 5.521, "b": 4.865, "c": 7.554, "beta": 100.47}, "sites": [["Ag", "2e", 0.0244, 0.25, 0.1162], ["Ag", "2e", 0.2078, 0.25, 0.7826], ["Ag", "2e", 0.3643, 0.25, 0.4469], ["Ga", "2e", 0.7051, 0.25, 0.7801], ["Al", "2e", 0.5263, 0.25, 0.1124], ["Al", "2e", 0.8627, 0.25, 0.4453]], "relaxed_in": "r²SCAN", "starting_structure": "a calculated one from the Alexandria database"}, "values": {"plasma_frequency_eV": 5.52, "rms_fermi_velocity_1e5_m_per_s": 8.64, "resistivity_times_mean_free_path_1e-16_ohm_m2": 15.0, "lowest_plasma_frequency_eV": 5.01, "highest_plasma_frequency_eV": 6.15, "resistivity_times_mean_free_path_along_best_axis_1e-16_ohm_m2": 12.3, "resistivity_times_mean_free_path_along_worst_axis_1e-16_ohm_m2": 17.1}, "ground_state": {"method": "r²SCAN", "program": "dft", "energy_above_hull_meV_per_atom": 62, "magnetic_order": "none"}, "notes_on_the_results": {"notes": ["The plasma frequency is 6.15 eV along b, 5.33 at 20° from [10−1] and 5.01 at 2° from [101], with a root mean square of 5.52. On their own k-mesh, these sums have 0.26 states per eV and atom at the Fermi level.", "The resistivity times λ is 12.3 × 10⁻¹⁶ Ω m² along b, 16.5 at 3° from [10−1] and 17.1 at 21° from [101], with a harmonic mean of 15.0.", "The remaining notes are on the crystal's structure and ground state.", "Another structure of this formula, one from Alexandria in space group Pmmn, lies 36 meV per atom below the crystal."]}, "run_times": {"this_property": ["r²SCAN single point with band energies, 34 runs (12 atoms, 224 k-points): from 21 s (bands at 113 k-points) to 47 s (bands at 320 k-points) on 16 vCPUs (Intel Xeon), summing to 20 min.", "BoltzTraP2, band interpolation and Boltzmann transport, 4 runs (12 atoms): from 6 s (5 bands, 113 irreducible k-points) to 25 s (6 bands, 2,109 irreducible k-points) on 4 vCPUs (Intel Xeon), summing to 53 s.", "BoltzTraP2, band interpolation and Boltzmann transport, 2 runs (12 atoms, 6 bands): 95 s (5,805 irreducible k-points) and 9.7 min (16,517 irreducible k-points) on 32 vCPUs (AMD EPYC).", "Together these used 11 vCPU-hours."]}}